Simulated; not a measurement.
{"material": "amorphous SiO₂/largely crystalline HfO₂ with an oxide layer of 75% Ta and 25% Y", "family": "dipole layers between amorphous silica and largely crystalline hafnia", "design": {"dopant": "Ta", "codopant": "Y", "share": 25}, "added_cations_1e14_per_cm2": {"Ta": 5.44, "Y": 1.81}, "method": "Learned potentials made this structure. NEP89 quenched the two films, and PET-MAD relaxed them, and then, with every mass set to 25 u, melted the middle of the stack at 5000 K, held it at 3200 K for 4.5 ps, cooled it to 1400 K in 9 ps and then to 100 K, and relaxed it. r²SCAN at 500 eV (PAW, Γ point, dipole correction) then relaxed it for up to 12 steps, towards 0.12 eV/Å. Atoms tagged 0 stayed where the potentials put them, and those tagged 2 moved as one body. The undoped stacks' and crystalline oxides' values were calculated beforehand in the DFT code, with the same PAW files. A threshold shift is the vacuum step of a blank, which is the same stack with a layer of HfO₂, less this stack's.", "check_against_measurements": "This method missed its check: for six elements, differences between mean shifts were 0.32 V off, where 0.25 was allowed and predicting no change gives 0.44. That supports a large change's direction, and not its size. The other quantities are unchecked. Measured with Y alone, in other stacks: −0.14 V for 0.1 nm of its oxide, and −0.22 V for 0.7 nm (Zheng et al., IEEE Transactions on Electron Devices, 2022).", "limits": "There is no silicon channel, gate metal or fixed charge, and the layer was put at the interface by hand. The potentials have no explicit long-range electrostatics. PET-MAD's energies favour large dipoles more than r²SCAN's do, so it probably exaggerates differences between layers. The slab's free faces can set its gap. The melt's height is fixed by an assumed volume for each oxide, which the added thickness mostly repeats.", "note": "This is one small glass. Its step scatters from glass to glass by 0.6 to 1.2 V, depending on the layer, so only the mean of many is a prediction. A state's shares are as the DFT code divides it among the atoms, and another division would give other shares.", "zero_of_the_shifts": "The blank only adds HfO₂ to HfO₂, which should shift nothing, yet its vacuum step lies 0.26 ± 0.05 V from that of the stack with no layer, for an unknown cause. So the zero of these shifts is unsure by about that much, and those from the blank were mostly more negative than the measured ones. This layer's mean shift is negative from the blank and positive from the stack with no layer, so the calculation doesn't show which way it moves a threshold.", "threshold_shift_of_all_cells_V": {"mean": -0.207, "standard_error": 0.069, "cells": 126, "mean_from_the_stack_with_no_layer": 0.056}, "r2SCAN": {"vacuum_step_hafnia_less_silica_eV": -1.001, "slab_gap_eV": 3.961, "highest_filled_state_shares": {"O": 0.95, "Si": 0.0, "Hf": 0.05, "Ta": 0.0, "Y": 0.0}, "lowest_empty_state_shares": {"O": 0.35, "Si": 0.01, "Hf": 0.03, "Ta": 0.61, "Y": 0.01}, "threshold_shift_V": -0.338, "largest_force_left_eV_per_angstrom": 0.471, "dopants": {"Ta": {"effective_coordination_number": 5.53, "oxygen_bond_angstrom": 1.965, "share_of_its_oxygens_on_Si": 0.31, "share_of_its_oxygens_on_Hf": 0.48}, "Y": {"effective_coordination_number": 5.43, "oxygen_bond_angstrom": 2.285, "share_of_its_oxygens_on_Si": 0.36, "share_of_its_oxygens_on_Hf": 0.45}}, "Si_O_Si_bridges": 41, "oxygens_on_one_Si": 14, "O_O_bonds": 0}, "structure_from_the_learned_potentials": {"cell_angstrom": [10.5, 10.5, 30.0], "elements": "O Si O O O O Si O O O Si O O O Si O O Si O Si O Si O O O Si O Si Si O Si Si O O O O Si O O O O O Si O O O O O Si Si Si Si O O O O O O O O Si O O Si Si Si O O Si O Si O Hf O O O Hf Hf Hf O O O Hf Hf O O O Hf Hf O O Hf O O O O Hf O O Hf Hf Hf O O O O O O Hf O Hf O O O O O Hf O Hf Hf O Hf O Hf O O O O O O Hf O Hf O O O O O Hf Hf O O O O Ta Ta Ta O O O O Ta O Y O O O O O O O O O Ta O O Ta O Y O", "tags": "10101111011001011011101010001011110111000010000100101010010000010110110022222221112212211212111112211222112221112121212121212121221122121211121111111111111111111111111111", "positions_angstrom": [[7.872, 9.577, 16.379], [9.276, 6.598, 8.974], [1.176, 10.095, 10.247], [2.996, 5.014, 5.257], [7.796, 3.828, 10.289], [7.53, 1.799, 11.62], [0.093, 5.095, 12.721], [0.441, 9.803, 12.745], [1.563, 6.036, 6.988], [8.783, 6.251, 10.446], [0.15, 0.201, 11.386], [9.256, 2.443, 7.541], [2.486, 1.594, 8.981], [9.015, 10.351, 11.312], [8.118, 1.306, 7.43], [2.045, 1.065, 19.108], [0.586, 4.539, 14.17], [5.619, 5.34, 8.528], [3.456, 0.51, 11.298], [2.644, 0.245, 9.929], [0.317, 3.132, 17.085], [3.418, 9.474, 7.511], [4.69, 4.22, 12.389], [8.483, 7.932, 8.455], [2.381, 4.325, 16.453], [4.455, 5.193, 5.96], [5.246, 6.572, 5.597], [1.819, 4.564, 6.324], [0.999, 8.679, 19.273], [4.248, 5.209, 7.617], [5.583, 5.467, 12.993], [1.208, 3.247, 10.391], [0.706, 4.429, 11.385], [8.994, 4.788, 12.599], [0.328, 7.123, 8.92], [6.095, 10.254, 11.655], [6.941, 9.775, 15.034], [2.856, 3.484, 10.554], [0.644, 3.569, 8.828], [4.739, 2.2, 7.674], [10.146, 8.079, 6.546], [4.772, 8.794, 6.935], [7.614, 0.262, 12.081], [6.522, 4.073, 8.009], [7.016, 1.912, 6.396], [3.622, 9.763, 9.113], [6.17, 6.789, 8.055], [5.41, 2.588, 10.354], [5.922, 2.996, 6.918], [5.887, 7.631, 6.682], [7.028, 2.37, 10.168], [8.675, 8.676, 7.03], [6.327, 5.282, 14.395], [8.685, 10.321, 7.079], [0.545, 1.836, 11.11], [0.257, 4.085, 6.221], [2.465, 3.141, 6.845], [0.423, 9.533, 15.519], [2.119, 8.528, 7.364], [7.323, 1.287, 8.845], [10.026, 3.853, 7.674], [3.101, 0.407, 6.778], [5.366, 3.873, 5.658], [4.652, 0.176, 12.31], [0.922, 7.451, 7.427], [8.058, 5.091, 11.31], [4.645, 1.487, 13.333], [9.201, 5.213, 8.075], [4.424, 3.824, 10.828], [5.006, 5.117, 9.992], [3.167, 1.871, 7.526], [7.318, 8.254, 6.192], [9.803, 2.48, 23.214], [8.448, 9.484, 24.674], [3.197, 5.98, 24.684], [8.447, 5.98, 24.676], [9.816, 5.979, 23.207], [7.146, 4.228, 24.313], [9.815, 9.481, 23.205], [6.104, 5.126, 17.261], [7.551, 9.458, 19.72], [7.001, 7.332, 17.792], [1.901, 7.73, 24.314], [7.152, 7.731, 24.305], [7.252, 6.326, 20.337], [8.389, 0.744, 22.724], [5.998, 2.482, 24.742], [8.717, 2.976, 17.286], [8.56, 7.917, 20.601], [3.139, 4.223, 22.733], [5.998, 4.29, 19.814], [1.893, 0.732, 24.321], [4.036, 6.391, 15.778], [4.297, 9.409, 21.161], [6.86, 2.308, 17.637], [4.95, 7.863, 19.198], [1.82, 8.387, 16.537], [0.745, 2.48, 24.743], [5.668, 4.228, 22.929], [2.084, 2.512, 17.815], [0.362, 5.322, 19.655], [4.563, 5.981, 23.211], [0.42, 4.228, 22.931], [6.008, 5.986, 24.734], [8.984, 7.827, 14.384], [9.548, 2.55, 21.12], [3.152, 7.732, 22.73], [5.667, 0.734, 22.929], [4.551, 2.482, 23.22], [1.687, 3.758, 19.507], [3.276, 0.54, 20.547], [10.293, 7.622, 19.582], [6.009, 9.479, 24.735], [7.123, 2.131, 20.532], [5.678, 7.732, 22.917], [9.624, 9.617, 21.146], [7.146, 0.733, 24.312], [4.818, 0.491, 19.118], [4.563, 9.482, 23.213], [8.705, 0.838, 20.48], [3.189, 2.483, 24.702], [3.357, 7.677, 20.517], [8.39, 4.221, 22.725], [5.65, 2.329, 19.142], [0.756, 5.984, 24.738], [4.516, 6.045, 21.082], [3.197, 9.483, 24.685], [4.113, 2.467, 20.931], [0.419, 0.735, 22.93], [3.138, 0.744, 22.735], [3.437, 4.42, 20.34], [3.97, 5.588, 18.577], [1.894, 4.228, 24.32], [8.44, 2.482, 24.693], [3.722, 8.928, 16.27], [0.43, 7.731, 22.921], [9.51, 5.783, 21.123], [8.403, 7.733, 22.72], [9.591, 0.005, 16.779], [7.962, 4.142, 20.693], [9.03, 4.172, 19.03], [0.755, 9.478, 24.737], [4.846, 3.313, 15.61], [9.227, 1.108, 18.507], [0.207, 8.218, 13.894], [4.476, 1.587, 15.205], [4.115, 8.009, 14.506], [6.173, 8.345, 14.939], [2.255, 7.866, 18.561], [4.58, 6.75, 13.154], [3.982, 3.179, 18.251], [0.478, 4.953, 16.08], [9.093, 1.601, 15.873], [7.522, 6.443, 15.674], [1.824, 9.288, 20.531], [7.627, 10.41, 13.7], [2.023, 6.018, 20.615], [0.518, 5.788, 17.801], [0.572, 9.537, 17.967], [0.666, 6.876, 15.63], [9.015, 4.751, 16.164], [2.902, 1.402, 16.135], [4.276, 9.529, 13.366], [5.925, 6.205, 18.947], [5.823, 0.332, 15.698], [6.717, 5.762, 11.869], [4.235, 4.842, 16.748], [2.244, 8.115, 14.354], [6.053, 9.38, 18.095], [0.407, 6.706, 12.741]]}, "structure_after_r2SCAN": {"cell_angstrom": [10.5, 10.5, 30.0], "elements": "O Si O O O O Si O O O Si O O O Si O O Si O Si O Si O O O Si O Si Si O Si Si O O O O Si O O O O O Si O O O O O Si Si Si Si O O O O O O O O Si O O Si Si Si O O Si O Si O Hf O O O Hf Hf Hf O O O Hf Hf O O O Hf Hf O O Hf O O O O Hf O O Hf Hf Hf O O O O O O Hf O Hf O O O O O Hf O Hf Hf O Hf O Hf O O O O O O Hf O Hf O O O O O Hf Hf O O O O Ta Ta Ta O O O O Ta O Y O O O O O O O O O Ta O O Ta O Y O", "tags": "10101111011001011011101010001011110111000010000100101010010000010110110022222221112212211212111112211222112221112121212121212121221122121211121111111111111111111111111111", "positions_angstrom": [[8.333, 9.761, 16.087], [9.276, 6.598, 8.974], [1.192, 10.11, 10.154], [2.996, 5.014, 5.257], [7.902, 3.844, 10.253], [7.647, 1.826, 11.561], [0.329, 5.197, 12.49], [0.483, 9.976, 12.648], [1.563, 6.036, 6.988], [8.741, 6.283, 10.44], [0.189, 0.274, 11.262], [9.256, 2.443, 7.541], [2.486, 1.594, 8.981], [9.094, 10.373, 11.045], [8.118, 1.306, 7.43], [2.65, 1.233, 18.742], [1.066, 4.579, 13.798], [5.619, 5.34, 8.528], [3.476, 0.458, 11.302], [2.667, 0.245, 9.925], [0.898, 3.37, 16.804], [3.418, 9.474, 7.511], [4.585, 4.401, 12.381], [8.483, 7.932, 8.455], [2.962, 4.337, 15.95], [4.455, 5.193, 5.96], [5.246, 6.572, 5.597], [1.819, 4.564, 6.324], [1.466, 9.014, 19.152], [4.248, 5.209, 7.617], [5.556, 5.581, 12.958], [1.303, 3.245, 10.306], [0.818, 4.54, 11.127], [9.238, 4.804, 12.544], [0.328, 7.123, 8.92], [6.196, 10.294, 11.398], [7.248, 9.814, 14.853], [2.947, 3.466, 10.495], [0.644, 3.569, 8.828], [4.739, 2.2, 7.674], [10.146, 8.079, 6.546], [4.772, 8.794, 6.935], [7.722, 0.251, 11.864], [6.522, 4.073, 8.009], [7.016, 1.912, 6.396], [3.622, 9.763, 9.113], [6.17, 6.789, 8.055], [5.491, 2.669, 10.379], [5.922, 2.996, 6.918], [5.887, 7.631, 6.682], [7.093, 2.411, 10.144], [8.675, 8.676, 7.03], [6.048, 5.424, 14.506], [8.685, 10.321, 7.079], [0.625, 1.887, 11.052], [0.257, 4.085, 6.221], [2.465, 3.141, 6.845], [0.783, 9.369, 15.337], [2.119, 8.528, 7.364], [7.323, 1.287, 8.845], [10.026, 3.853, 7.674], [3.101, 0.407, 6.778], [5.366, 3.873, 5.658], [4.849, 0.366, 12.149], [0.922, 7.451, 7.427], [8.192, 5.048, 11.327], [4.98, 1.8, 12.935], [9.201, 5.213, 8.075], [4.468, 3.88, 10.841], [5.073, 5.175, 10.016], [3.167, 1.871, 7.526], [7.318, 8.254, 6.192], [10.518, 2.639, 22.741], [9.164, 9.642, 24.201], [3.913, 6.138, 24.211], [9.163, 6.138, 24.203], [10.531, 6.137, 22.734], [7.862, 4.386, 23.84], [10.531, 9.64, 22.732], [6.645, 5.309, 16.916], [8.153, 9.639, 19.424], [7.722, 7.441, 17.557], [2.616, 7.888, 23.841], [7.868, 7.889, 23.832], [7.857, 6.45, 20.015], [9.105, 0.902, 22.251], [6.714, 2.64, 24.269], [9.321, 3.116, 16.866], [9.143, 8.022, 20.155], [3.855, 4.381, 22.26], [6.633, 4.44, 19.401], [2.609, 0.89, 23.848], [4.007, 6.643, 15.607], [5.0, 9.572, 20.688], [7.465, 2.502, 17.164], [5.51, 8.004, 18.732], [2.1, 8.146, 16.449], [1.461, 2.639, 24.27], [6.384, 4.386, 22.456], [2.686, 2.646, 17.414], [1.028, 5.551, 19.17], [5.279, 6.139, 22.738], [1.135, 4.386, 22.458], [6.723, 6.144, 24.261], [9.24, 7.864, 14.172], [10.224, 2.71, 20.649], [3.868, 7.891, 22.257], [6.383, 0.893, 22.456], [5.267, 2.64, 22.748], [2.295, 3.954, 19.069], [3.94, 0.71, 20.119], [10.914, 7.721, 19.242], [6.724, 9.637, 24.262], [7.774, 2.294, 20.046], [6.394, 7.89, 22.444], [10.394, 9.754, 20.588], [7.862, 0.891, 23.84], [5.448, 0.687, 18.672], [5.278, 9.64, 22.74], [9.353, 1.008, 20.054], [3.905, 2.642, 24.229], [3.952, 7.864, 20.106], [9.106, 4.38, 22.252], [6.269, 2.528, 18.67], [1.472, 6.142, 24.265], [5.181, 6.22, 20.575], [3.912, 9.642, 24.212], [4.774, 2.636, 20.484], [1.135, 0.893, 22.457], [3.854, 0.902, 22.262], [4.042, 4.574, 19.892], [4.545, 5.734, 18.131], [2.61, 4.386, 23.847], [9.155, 2.64, 24.22], [3.794, 9.09, 15.999], [1.146, 7.889, 22.448], [10.187, 5.896, 20.67], [9.118, 7.891, 22.247], [10.11, 0.123, 16.429], [8.63, 4.301, 20.241], [9.664, 4.422, 18.564], [1.471, 9.636, 24.264], [5.308, 3.22, 15.342], [9.782, 1.312, 18.094], [0.458, 8.282, 13.64], [4.843, 1.558, 14.833], [4.287, 8.225, 14.325], [6.474, 8.387, 14.903], [2.754, 8.171, 18.421], [4.848, 7.019, 12.908], [4.569, 3.363, 17.824], [1.078, 5.036, 15.662], [9.795, 1.74, 15.479], [7.915, 6.534, 15.464], [2.457, 9.551, 20.334], [7.819, 10.366, 13.445], [2.647, 6.157, 20.236], [1.423, 6.181, 17.291], [0.982, 9.684, 17.751], [1.053, 6.882, 15.072], [9.59, 4.912, 15.794], [3.264, 1.478, 15.761], [4.678, 9.987, 13.525], [6.482, 6.328, 18.618], [6.197, 0.398, 15.552], [6.882, 5.578, 12.062], [4.796, 5.0, 16.226], [2.546, 8.268, 13.779], [6.675, 9.552, 17.827], [0.554, 6.804, 12.41]]}, "run_times": ["melt and quench of 2 cells with the learned potential PET-MAD, 64 runs (170 atoms): 2,291 to 6,774 s each on 4 vCPUs (AMD EPYC, Intel Xeon).", "r²SCAN relaxation, 128 runs (170 atoms): 118 to 1,296 s each on 16 vCPUs (AMD EPYC, Intel Xeon).", "HSE06 single point, 4 runs (170 atoms): 442 to 1,157 s each on 16 vCPUs (AMD EPYC)."]}